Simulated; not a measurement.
{"formula": "NiPtSi2", "space_group": "P2_1/m", "property": "electron–phonon coupling and superconductivity", "method": {"name": "Harmonic phonons and their coupling to the electrons by linear response in r²SCAN, without spin–orbit coupling, and then the isotropic Eliashberg equations, with an assumed μ* of 0.13, the conventional value (arXiv:cond-mat/9604124), which we take at the phonons' root mean square energy", "program": "dft", "known_error": "In our tests on 39 superconductors it gave 0.3 to 5.5 times the measured transition temperature, and typically 1.3 times, on 20 its λ was typically 1.5 times the value inferred from experiment, and a few metals that hardly superconduct, or don't, got transitions of up to 12 K."}, "notes": ["The mesh of phonons stands for a supercell 12 Å wide. The electrons' smearing of 0.4 eV, with which the phonons were calculated, can hide a weak charge-density wave. For the sums over the Fermi surface, the phonons and their coupling were interpolated onto a much denser mesh.", "In our test, V and two compounds of Ni got three to five times their measured transitions, and other crystals that are rich in V, Cr or Ni may too.", "Our own script gets the gap at 0 K, which is Δ and not 2Δ, from the isotropic transition by Mitrović's fit, the coherence length from that gap, and the penetration depth from λ and the plasma energy, as means over directions for a crystal without defects."], "caution": "Some of these results are doubtful; see the notes after them.", "structure": {"cell": {"a": 5.298, "b": 3.489, "c": 5.858, "beta": 90.32}, "sites": [["Ni", "2e", 0.0045, 0.25, 0.3078], ["Pt", "2e", 0.5011, 0.25, 0.1994], ["Si", "2e", 0.1608, 0.25, 0.918], ["Si", "2e", 0.7023, 0.25, 0.5812]], "relaxed_in": "r²SCAN", "starting_structure": "an ordered model of a disordered alloy, made by putting other elements into a structure from the Materials Project or the Crystallography Open Database and relaxing it with the learned potential PET-OMat"}, "values": {"electron_phonon_coupling_lambda": 0.43, "lambda_by_the_element_that_moves": {"Ni": 0.14, "Pt": 0.14, "Si": 0.14}, "three_lowest_branches_share_of_lambda_percent": 20, "most_strongly_coupled_share_of_the_zone_that_gives_half_of_lambda_percent": 38, "superconducting_temperature_K": 0.54, "superconducting_temperature_at_other_mu_star_K": {"0.10": 1.1, "0.16": 0.2}, "superconducting_temperature_anisotropic_K": 0.63, "superconducting_temperature_by_mcmillans_formula_K": 0.65, "superconducting_temperature_by_allen_and_dynes_formula_K": 0.66, "superconducting_gap_meV": 0.082, "london_penetration_depth_nm": 50, "coherence_length_nm": 970, "sommerfeld_coefficient_with_phonon_enhancement_mJ_per_K2_per_mol_of_formula_units": 5.4, "states_of_both_spins_at_fermi_level_per_eV_per_atom": 0.4, "plasma_energy_eV": 4.7, "root_mean_square_fermi_speed_1e6_m_per_s": 0.54, "coupling_weighted_logarithmic_mean_phonon_energy_meV": 19, "coupling_weighted_root_mean_square_phonon_energy_meV": 25, "lambda_times_mean_square_phonon_energy_meV2": 270, "phonon_energy_below_which_half_of_lambda_lies_meV": 18, "highest_phonon_energy_meV": 53}, "ground_state": {"method": "r²SCAN", "program": "dft", "energy_above_hull_meV_per_atom": 0, "magnetic_order": "none"}, "notes_on_the_results": {"notes": ["The density of states is averaged over much less than 0.1 eV, and a mean over that range differs from it.", "The anisotropic transition temperature is from equations that let the gap vary over the Fermi surface, and follow the density of states away from the Fermi level. At a quarter of that temperature, the middle 90% of the states at the Fermi level have gaps of 0.070 to 0.124 meV, a spread of 61% of their mean. With a transition under 1 K, that spread is unsure, and isn't among the values.", "With an eighth of the points on the mesh for the Fermi surface, λ comes out 9% lower, and the transition 0.3 K lower. The density of states on the mesh for the Fermi surface is 5% above the converged one, so λ is probably about as much too high. The figure that is given for the states at the Fermi level is the converged one, and not the mesh's. The phonons' own mesh wasn't refined. At q = (0, 0, 0.5), q = (0, 0.5, 0), q = (0.5, 0, 0), q = (0.5, 0, −0.5), q = (0.5, 0.5, 0) and q = (0.5, 0.5, −0.5) in the reciprocal axes of the cell that is given, where a distortion would double the primitive cell, the phonons are merely interpolated, so an instability there could be missed.", "The Fermi level lies on a narrow peak, where the density of states is 30% above its mean over about 0.2 eV either way. The smeared phonons don't feel that peak, and scattering would wash it out, so λ may be too high. Spin–orbit coupling is left out, which may matter with Pt."]}, "run_times": {"this_property": ["r²SCAN single point, 2 runs (8 atoms): 8 s (90 k-points) and 14 s (784 k-points) on 4 vCPUs.", "r²SCAN relaxation (8 atoms, 350 k-points, 5 steps): 3 s on one H100 GPU.", "r²SCAN DFPT electron–phonon coupling with its ground state, Boltzmann resistivity and Eliashberg equations (8 atoms, 486 k-points, 18-point q-mesh, 9,216-point fine k- and q-mesh): 62 min on 60 vCPUs (AMD EPYC).", "Together these used 62 vCPU-hours and 3 s of an H100."]}}